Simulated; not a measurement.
{"formula": "RaTa2O6", "space_group": "Pbam", "property": "relaxed structure and formation energy", "method": {"name": "r²SCAN", "program": "dft", "known_error": "On oxides and halides in our tests, it missed measured formation enthalpies by 0.07 eV per atom and volumes by 1% on average."}, "notes": ["A learned potential took the relaxation's first steps, and DFT finished it. No distortion of lower symmetry was looked for, except any that an order of spins or orbitals brings, so the crystal may be unstable against one.", "The values with spin–orbit coupling rest on a further run, with no atom moved. All the others leave it out.", "The hull is built from a list of measured and predicted phases of these elements, in the same method. Most of those were relaxed by a learned potential and then loosely by DFT, which in a few left the potential's cell as it was.", "In our tests the cohesive energies of 22 transition metals missed by 0.4 eV per atom on average, and a compound carries its elements' errors in proportion.", "A label such as O1 counts that element's sites, in the structure's order.", "The formation energy is relative to bcc Ra, bcc Ta and O₂ molecules.", "Nearly all the compounds of Ra from which the hull is built are copies of like elements' compounds, so a missing competing phase is likelier than usual.", "Radium has no stable isotope, so this crystal is radioactive.", "In a wide-gap oxide of Ti, V, Nb, Ta, Mo or W, the gap in r²SCAN is typically 0 to 15% below the measured edge of absorption, by our tests."], "structure": {"cell": {"a": 6.213, "b": 10.467, "c": 3.933}, "sites": [["Ra", "2a", 0, 0, 0], ["Ta", "4h", 0.0471, 0.3496, 0.5], ["O", "4g", 0.0788, 0.3442, 0], ["O", "4h", 0.1291, 0.7997, 0.5], ["O", "4h", 0.1913, 0.5337, 0.5]], "relaxed_in": "r²SCAN", "before_relaxation": {"source": "a guess, made by putting other elements into another crystal's structure, with its cell estimated from like compounds, by learned potentials and a fit to DFT's volumes", "space_group": "P2_1/c", "cell": {"a": 3.961, "b": 6.192, "c": 10.597, "beta": 90.06}, "sites": [["Ra", "2a", 0, 0, 0], ["Ta", "4e", 0.4867, 0.0323, 0.3495], ["O", "4e", 0.0013, 0.5535, 0.1555], ["O", "4e", 0.5, 0.1513, 0.7952], ["O", "4e", 0.4997, 0.6945, 0.9727]]}}, "values": {"formation_energy_eV_per_atom": -3.244, "energy_above_hull_meV_per_atom": 0, "cohesive_energy_eV_per_atom": 7.07, "band_gap_eV": 3.32, "gap_is_direct": false, "least_direct_gap_eV": 3.96, "density_g_per_cm3": 8.88, "volume_Å3_per_atom": 14.21, "magnetic_order": "none", "formation_energy_with_spin_orbit_eV_per_atom": -3.239, "band_gap_with_spin_orbit_eV": 3.3, "least_direct_gap_with_spin_orbit_eV": 3.86, "dimensions_of_bonding": 3, "is_polar": false, "nearest_neighbours_Å": {"Ta–O": 1.91, "Ra–O": 2.77}, "neighbours": {"Ra": "10 O (4 at 2.77, 4 at 2.98 and 2 at 3.08 Å) [2 more O at 3.64 Å]", "Ta": "6 O at 1.91 to 2.13 Å [TaO₆ octahedron, uneven bonds, angles 75 to 110°]", "O1": "2 Ta at 1.98 Å (168° apart) and 1 Ra at 3.08 Å", "O2": "2 Ta at 1.91 and 2.08 Å (140° apart) and 2 Ra at 2.98 Å", "O3": "2 Ta at 1.92 and 2.13 Å (105° apart) and 2 Ra at 2.77 Å"}, "shortest_distances_of_other_pairs_Å": {"Ta–Ta": 3.2, "Ra–Ta": 3.78, "Ra–Ra": 3.93}, "lowest_mixture_of_other_formulas": [{"formula": "RaTa6O16", "space_group": "Amm2", "share_of_atoms": 0.59, "formation_energy_eV_per_atom": -3.136, "structure_is_by_analogy": true}, {"formula": "Ra5Ta4O15", "space_group": "P-3m1", "share_of_atoms": 0.41, "formation_energy_eV_per_atom": -3.222, "structure_is_by_analogy": true}], "energy_above_that_mixture_meV_per_atom": -73}, "notes_on_the_results": {"notes": ["The crystal's relaxation began in space group P2_1/c with 18 atoms in the primitive cell, and ended within 0.03 Å of the higher symmetry of space group Pbam.", "Through its 10 O, Ra shares faces with 2 Ra and 4 Ta, and corners with 8 Ta. Through its 6 O, Ta shares faces with 2 Ra, an edge with 1 Ta, and corners with 4 Ra and 4 Ta (Ta–O–Ta 140 to 168°).", "Another structure of this formula, one built by analogy with a form of BaTa₂O₆, in space group P-31m, lies 3 meV per atom above the crystal, which counts as a tie, and its volume is about 14% larger.", "No moments survive from a start with parallel spins.", "The band gap is indirect, from the zone-boundary point k = (0, 0, 0.5) to Γ. The least direct gap lies at Γ. Here k is in the reciprocal axes of the conventional cell."]}, "run_times": {"relaxation_and_ground_state": ["The learned potential PET-MAD, first guess at the structure, which DFT may not use (18 atoms): 10 s on 4 vCPUs (AMD EPYC).", "r²SCAN single point, 3 runs (18 atoms): from 20 s (30 k-points) to 35 s (144 k-points) on 4 vCPUs, summing to 88 s.", "r²SCAN relaxation (18 atoms, 36 k-points, 15 steps): 81 s on 16 vCPUs (Intel Xeon).", "r²SCAN single point with band energies (18 atoms, 36 k-points, bands at 64 k-points): 13 s on 16 vCPUs (Intel Xeon).", "r²SCAN single point with band energies (18 atoms, 36 k-points, bands at 8 k-points): 24 s on 4 vCPUs (Intel Xeon).", "r²SCAN+SOC single point with band energies (18 atoms, 30 k-points, bands at 13 k-points): 74 s on 16 vCPUs (Intel Xeon).", "Together these used 53 vCPU-minutes."]}}